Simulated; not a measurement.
{"formula": "Li2CdSn", "space_group": "F-43m", "property": "Mössbauer parameters", "of": {"nucleus": "119Sn"}, "method": {"name": "r²SCAN", "program": "dft", "known_error": "In our tests its isomer shifts missed 27 measured ones by 0.12 mm/s on average, and its splittings were typically a quarter off, and too large for tin(II)."}, "notes": ["The parameters are for atoms at rest. Velocities are for the γ ray of 23.87 keV.", "The isomer shift is against CaSnO₃ or SnO₂, from the density at the nucleus by a straight line that is fitted to the measured shifts of 27 sites. How well it ranks similar crystals hasn't been tested.", "The values leave out spin–orbit coupling."], "caution": "The crystal's structure or ground state is in some doubt; see the notes after the results.", "values": {"sites": {"Sn": {"isomer_shift_mm_per_s": 1.8, "quadrupole_splitting_mm_per_s": 0}}}, "structure": {"cell": {"a": 6.768}, "sites": [["Li", "4a", 0, 0, 0], ["Li", "4c", 0.25, 0.25, 0.25], ["Cd", "4b", 0.5, 0.5, 0.5], ["Sn", "4d", 0.75, 0.75, 0.75]], "relaxed_in": "r²SCAN", "starting_structure": "a calculated one from the Materials Cloud three-dimensional crystals database, as copied in the data set Massive Atomic Diversity"}, "ground_state": {"method": "r²SCAN", "program": "dft", "energy_above_hull_meV_per_atom": 0, "magnetic_order": "none"}, "notes_on_the_results": {"notes": ["By Löwdin's projections, Sn's valence shell holds 1.61 s and 4.21 p electrons. These counts move charge from anions to cations, so they compare only between sites with like neighbours, and to about 0.03 electron. In a few test crystals an s electron was worth about +3.6 mm/s of shift, and a p electron −0.4.", "The remaining notes are on the crystal's structure and ground state.", "Learned potentials relaxed some other structures of this formula and put them higher, and DFT didn't calculate them, so one may still be lower.", "The ground state's bands, in r²SCAN, touch or overlap only slightly, and that functional can close a real gap."]}, "run_times": {"this_property": ["r²SCAN single point with electric field gradients, 2 runs (4 atoms): 7 s (17×17×17 k-mesh) and 13 s (23×23×23 k-mesh) on 4 vCPUs (AMD EPYC).", "r²SCAN single point (4 atoms, 14×14×14 k-mesh): 9 s on 4 vCPUs (AMD EPYC).", "Together these used 1.9 vCPU-minutes."]}}